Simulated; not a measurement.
{"formula": "Co2Ir", "space_group": "Cm", "property": "surface energy and work function", "of": {"face": "(0 0 1)", "terminations": ["Co, with Ir at 0.36 Å and Co at 1.95 Å beneath it as cut", "Ir, with Co at 0.38 Å and Co at 1.93 Å beneath it as cut"]}, "method": {"name": "r²SCAN on a slab", "program": "dft", "known_error": "In our r²SCAN tests on four faces of Fe and Ni, work functions were 0.25 to 1.0 eV too low, and Fe's mean surface energy matched measurement; other magnets' are untested."}, "notes": ["The slab was started in the crystal's magnetic order, and no other was tried at the face.", "The surface stress is rough: in our test on one face of a metal, it went from 0.8 to 1.9 N/m with the mesh and the thickness.", "The moments are sizes, for each element's outermost atoms, however deep those lie. Each is within a sphere whose radius is about 0.4 of its atom's shortest bond, so a change in that bond at the face changes the value by that alone.", "The cut breaks 24.2 Co–Ir (2.58 to 2.65 Å), 16.1 Co–Co (2.65 Å) and 16.1 Ir–Ir (2.66 Å) bonds per nm², for the two new faces together.", "The slab's two sides differ, so its energy and stress are their means, and any pair of numbers is in the order of the terminations.", "The slab is bare and stoichiometric. A learned potential (PET-OMat) chose its cut and starting positions, from which r²SCAN relaxed it, with its middle held. A reconstruction may have been missed, and no other thickness was tried.", "The values leave out spin–orbit coupling.", "The remaining notes are on the crystal's structure and ground state.", "r²SCAN puts the magnetic metals Cr, Fe and Co too low in energy beside many of their compounds, so one that has been made can seem unstable, most of all where that element is among its competing phases.", "r²SCAN can give a metal moments that are too large, or that the real one lacks, and can choose the wrong order."], "values": {"mean_surface_energy_J_per_m2": 2.38, "work_function_eV": [5.06, 5.04], "mean_tensile_surface_stress_averaged_over_directions_N_per_m": 3.6, "outer_atoms_move_out_from_slab_middle_A": [{"Co": -0.14}, {"Ir": -0.03}], "moment_within_spheres_of_topmost_atoms_μB": [{"Co": 2.06, "Ir": 0.53}, {"Co": 2.12, "Ir": 0.71}], "their_moment_within_spheres_in_the_crystal_μB": [{"Co": 2.05, "Ir": 0.53}, {"Co": 2.08, "Ir": 0.53}]}, "structure": {"cell": {"a": 9.406, "b": 2.638, "c": 6.082, "beta": 104.44}, "sites": [["Co", "2a", 0, 0, 0], ["Co", "2a", 0.055, 0, 0.611], ["Co", "2a", 0.3373, 0, 0.6694], ["Co", "2a", 0.6662, 0, 0.348], ["Ir", "2a", 0.3894, 0, 0.2829], ["Ir", "2a", 0.7178, 0, 0.9383]], "relaxed_in": "r²SCAN", "starting_structure": "a calculated one from the Alexandria database", "slab": {"atoms": 12, "thickness_A": 11.8, "surface_cell": {"a": 2.64, "b": 4.88, "gamma": 105.7}}}, "ground_state": {"method": "r²SCAN", "program": "dft", "energy_above_hull_meV_per_atom": 22, "magnetic_order": "ferromagnetic"}, "run_times": {"this_property": ["The learned potential PET-OMat, first guess at the structure, which DFT may not use (6 atoms): 9 s on 4 vCPUs (AMD EPYC).", "The learned potential PET-OMat, screening and relaxations of candidate slabs, 3 runs (at most 96 atoms): from 31 s (1 face) to 2.3 min (14 faces) on 16 vCPUs, summing to 3.5 min.", "r²SCAN relaxation in a fixed cell, 5 runs (spin-polarised, cell with vacuum): from 62 s (12 atoms, 112 k-points, 5 steps) to 5.0 min (36 atoms, 42 k-points, 9 steps) on 16 vCPUs, summing to 9.8 min.", "r²SCAN single point, 9 runs (spin-polarised): from 63 s (18 atoms, 189 k-points, cell with vacuum) to 4.0 min (36 atoms, 105 k-points, cell with vacuum) on 16 vCPUs, summing to 18 min.", "Together these used 8.2 vCPU-hours.", "These runs were for 5 cuts of its faces together."]}}